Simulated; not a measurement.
{"series": "Loss of NEt2 from M(NEt2)4 as a radical, in the gas", "what_changes": "the central atom, M", "about": "These values are gathered from the members' own records, and the series may have further members that aren't given here. A pair of members is compared in the methods that have both. The methods disagree on it if two put it in opposite orders, each by more than any stated margin, and it's otherwise too close to tell if one is within that margin. Signs are counted likewise. A percentage is null where the mean size is within the margin. Agreement between methods doesn't show that they're right.", "quantities": [{"quantity": "the reaction's enthalpy at 298 K, in kJ/mol", "methods_and_checks": [{"for": ["Ti(NEt2)4", "Zr(NEt2)4", "Hf(NEt2)4", "V(NEt2)4", "Mo(NEt2)4"], "about": "Single points, in Gaussian bases, on PBE0-D3(BJ) structures, with shared vibrational and spin–orbit terms. CCSD(T) is in a triple-zeta basis, with MP2's correction to quadruple zeta. A member may never have been made. The check that follows covers only the members that are marked as within it. On 30 measured transition metals' bond enthalpies (nearly all to F, Cl or methyl, and none of them to Zr or Hf), ωB97M-V is off by a mean of 18 kJ/mol (4.8%), and passes the marks that were set beforehand."}, {"for": ["Si(NEt2)4", "Ge(NEt2)4", "Sn(NEt2)4", "Pb(NEt2)4"], "about": "Single points, in Gaussian bases, on PBE0-D3(BJ) structures, with shared vibrational and spin–orbit terms. CCSD(T) is in a triple-zeta basis, with MP2's correction to quadruple zeta. A member may never have been made. The check that follows covers only the members that are marked as within it. On 36 measured main-group bond enthalpies (nearly all to H, halogens or alkyls, and none of them to Ga or In), ωB97M-V is off by a mean of 10 kJ/mol (3.1%), and passes the marks that were set beforehand."}], "members": [{"member": "Ti(NEt2)4", "ωB97M-V": 309.8, "PBE0-D3(BJ)": 308.4, "r²SCAN-D4": 313.2, "ωB97M(2)": 335.4}, {"member": "Zr(NEt2)4", "ωB97M-V": 371.0, "PBE0-D3(BJ)": 352.5, "r²SCAN-D4": 336.9, "ωB97M(2)": 371.9}, {"member": "Hf(NEt2)4", "ωB97M-V": 398.0, "PBE0-D3(BJ)": 375.1, "r²SCAN-D4": 360.0, "ωB97M(2)": 397.2}, {"member": "V(NEt2)4", "ωB97M-V": 268.5, "PBE0-D3(BJ)": 270.1, "r²SCAN-D4": 287.1, "ωB97M(2)": 308.9}, {"member": "Mo(NEt2)4", "ωB97M-V": 264.8, "PBE0-D3(BJ)": 250.6, "r²SCAN-D4": 245.3, "ωB97M(2)": 295.9}, {"member": "Si(NEt2)4", "ωB97M-V": 423.4, "PBE0-D3(BJ)": 383.6, "r²SCAN-D4": 367.7, "ωB97M(2)": 418.2}, {"member": "Ge(NEt2)4", "ωB97M-V": 309.5, "PBE0-D3(BJ)": 284.5, "r²SCAN-D4": 259.6, "ωB97M(2)": 313.9}, {"member": "Sn(NEt2)4", "ωB97M-V": 248.2, "PBE0-D3(BJ)": 217.6, "r²SCAN-D4": 189.9, "ωB97M(2)": 249.3}, {"member": "Pb(NEt2)4", "ωB97M-V": 126.3, "PBE0-D3(BJ)": 90.8, "r²SCAN-D4": 62.0, "ωB97M(2)": 131.4}], "agreement": {"margin": 4.0, "all methods": {"on_each_member's_sign": {"agree": 9, "disagree": 0}, "on_each_pair's_order": {"agree": 33, "disagree": 1, "too_close_to_tell": 2}}, "PBE0-D3(BJ) against ωB97M-V": {"on_each_member's_sign": {"agree": 9, "disagree": 0}, "on_each_pair's_order": {"agree": 34, "disagree": 0, "too_close_to_tell": 2}, "mean_difference": -20.7, "mean_absolute_difference_as_percent_of_the_mean_size": 7.0, "mean_absolute_difference_in_changes_between_members_as_percent_of_their_mean_size": 16.2}, "r²SCAN-D4 against ωB97M-V": {"on_each_member's_sign": {"agree": 9, "disagree": 0}, "on_each_pair's_order": {"agree": 33, "disagree": 1, "too_close_to_tell": 2}, "mean_difference": -33.1, "mean_absolute_difference_as_percent_of_the_mean_size": 12.6, "mean_absolute_difference_in_changes_between_members_as_percent_of_their_mean_size": 32.0}, "ωB97M(2) against ωB97M-V": {"on_each_member's_sign": {"agree": 9, "disagree": 0}, "on_each_pair's_order": {"agree": 34, "disagree": 0, "too_close_to_tell": 2}, "mean_difference": 11.4, "mean_absolute_difference_as_percent_of_the_mean_size": 4.2, "mean_absolute_difference_in_changes_between_members_as_percent_of_their_mean_size": 17.5}}}, {"quantity": "the length of the bond that breaks, in Å", "methods_and_checks": ["Relaxed in PBE0-D3(BJ), in the DFT code. On 33 measured gas-phase bond lengths, PBE0-D3(BJ) is off by a mean of 0.009 Å (0.5%), and passes the marks that were set beforehand."], "members": [{"member": "Ti(NEt2)4", "PBE0-D3(BJ)": 1.918}, {"member": "Zr(NEt2)4", "PBE0-D3(BJ)": 2.067}, {"member": "Hf(NEt2)4", "PBE0-D3(BJ)": 2.05}, {"member": "V(NEt2)4", "PBE0-D3(BJ)": 1.863}, {"member": "Mo(NEt2)4", "PBE0-D3(BJ)": 1.936}, {"member": "Si(NEt2)4", "PBE0-D3(BJ)": 1.724}, {"member": "Ge(NEt2)4", "PBE0-D3(BJ)": 1.83}, {"member": "Sn(NEt2)4", "PBE0-D3(BJ)": 2.047}, {"member": "Pb(NEt2)4", "PBE0-D3(BJ)": 2.16}]}]}